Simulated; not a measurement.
{"formula": "PtV2S6", "space_group": "C2/m", "property": "Bader charges", "method": {"name": "r²SCAN+rVV10, with Bader's analysis of the density", "program": "our DFT code", "known_error": "In our tests on over 100 crystals, our DFT code's and VASP's mean charges of an element differed by 0.01 e in the median, and by about 0.3 e at most, in perchlorates, where our DFT code's match a calculation with all the electrons."}, "notes": ["Sites are numbered by element in the order of the structure's list, and are given only where an element's atoms differ by 0.05 e or more.", "A Bader charge is not an oxidation state: in a salt it's usually smaller, and in an alloy it also counts how the atoms share the space.", "Our own script averages the atoms' charges, and gives any maximum of the density on a bond between two like atoms of a non-metal or metalloid to those atoms.", "Electrons between the atoms, as in an electride, count as an atom's unless the density has a maximum there.", "The values leave out spin–orbit coupling.", "The remaining notes are on the crystal's structure and ground state.", "Without a U, r²SCAN+rVV10 can turn an insulating sulfide or selenide with moments into a metal, as r²SCAN did GaV₄S₈ in our tests, though most such metals had no gap in HSE06 either.", "r²SCAN+rVV10 can give a metal moments that are too large, or that the real one lacks, and can choose the wrong order."], "structure": {"cell": {"a": 12.336, "b": 3.363, "c": 8.059, "beta": 104.21}, "sites": [["Pt", "2a", 0, 0, 0], ["V", "4i", 0.3195, 0, 0.6447], ["S", "4i", 0.0372, 0, 0.3039], ["S", "4i", 0.3147, 0, 0.357], ["S", "4i", 0.3603, 0, 0.9573]], "relaxed_in": "r²SCAN+rVV10", "starting_structure": "a calculated one from the Alexandria database"}, "values": {"mean_charges_e": {"Pt": 0.54, "V": 1.57, "S": -0.61}, "charges_of_unlike_sites_e": {"S1": -0.6, "S2": -0.82, "S3": -0.42}, "mean_basin_volumes_Å3": {"Pt": 15.4, "V": 8.8, "S": 21.5}}, "ground_state": {"method": "r²SCAN+rVV10", "program": "our DFT code", "energy_above_hull_meV_per_atom": 50, "magnetic_order": "antiferromagnetic"}, "run_times": {"this_property": ["Our DFT code, r²SCAN+rVV10 single point with Bader charges (18 atoms, 320 k-points, spin-polarised): 2.5 min on 16 vCPUs (Intel Xeon)."]}}